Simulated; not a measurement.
{"formula": "ScPSe3S", "space_group": "P-1", "property": "point defect", "of": {"defect": "N on Se's site", "site": ["Se", "2i", 0.119, 0.5439, 0.787]}, "method": {"name": "HSE06 supercell at one k-point, with the atoms held where r²SCAN+rVV10 left them after a search in PBEsol, and corrected for its size", "program": "VASP 6.6.1, with our DFT code for the band gap and the permittivities, and pydefect 0.10.1 for the correction", "known_error": "Only two deep acceptors' levels were checked, which were 0.06 and 0.13 eV deeper than measured; it binds localised holes less deeply than our study in r²SCAN, by up to 2 eV in the widest gaps."}, "notes": ["Only the nearest neighbours are listed, so longer bonds may be left out.", "The remaining notes are on the crystal's structure and ground state.", "The gap in r²SCAN+rVV10 is typically 20 to 30% too narrow, by our tests."], "values": {"host_band_gap_eV": 2.0, "stable_charges": [1, -1], "transition_levels": [{"charges": "+1/-1", "above_valence_band_eV": 0.61, "below_conduction_band_eV": 1.39}]}, "structure": {"cell": {"a": 6.499, "b": 6.728, "c": 6.955, "alpha": 84.63, "beta": 89.45, "gamma": 78.54}, "sites": [["Sc", "2i", 0.2114, 0.1869, 0.0653], ["P", "2i", 0.3133, 0.7764, 0.8094], ["Se", "2i", 0.0642, 0.0531, 0.7401], ["Se", "2i", 0.119, 0.5439, 0.787], ["Se", "2i", 0.4127, 0.2636, 0.374], ["S", "2i", 0.4138, 0.7886, 0.0874]], "relaxed_in": "r²SCAN+rVV10", "starting_structure": "a calculated one from the Open Quantum Materials Database"}, "ground_state": {"method": "r²SCAN+rVV10", "program": "our DFT code", "energy_above_hull_meV_per_atom": 5, "magnetic_order": "none"}, "notes_on_the_results": {"notes": ["Charges from +1 to −1 were calculated, in a supercell of 48 atoms whose images lie 10.5 Å apart. There, at one mean-value k-point, away from Γ, VASP relaxed twelve defect structures with PBEsol, and then, with r²SCAN+rVV10, the best at each charge that the defect held. A relaxation stops, often at its first step in the second functional, once it is predicted to gain under 4 meV more in the first or 8 meV in the second, and that gain is counted. One that runs out of steps may have up to 50 meV left. The size correction (after Kumagai and Oba) uses a static permittivity of 5.7 to 13.4 by axis. Of three sites it is on the one that is lowest at a charge of −1, by 0.26 and 0.57 eV in PBEsol. Its other charges were started only there, and on another site its levels may differ.", "VASP then ran HSE06 on four of the defect's structures and on the perfect cell, with the atoms held. Those are the states that were stable in r²SCAN or might become so, and the hybrid hasn't tested any other charge. The valence-band top is the perfect cell's highest level, moved by r²SCAN's step from its k-point to the true top, and the gap of 2.0 eV is HSE06's by our DFT code.", "As the Fermi level rises through the gap, the defect's charge goes from +1 to −1. (+1/−1) lies 0.61 eV above the valence-band top and 1.39 eV below the conduction-band bottom. It takes more than one electron at once (negative U), and there the charge 0 lies 0.14 eV higher.", "Counting from the valence-band top, the study from r²SCAN+rVV10's energies, in the same gap, has (+1/0) unsettled at 0.43 eV; (0/−1) at 0.64 eV. That study's energy at a charge of 0 isn't plain r²SCAN's, whose self-interaction tends to spread a carrier. The trapped hole's energy is taken from its orbital, as calculated in the same structure without that carrier.", "At a charge of −1, it has 1 P at 1.60 Å and 2 Sc at 2.12 to 2.19 Å, where Se had 1 P at 2.21 Å and 2 Sc at 2.78 to 2.91 Å, and lies 0.9 Å off the site. At a charge of +1, it has 1 P at 1.57 Å and 2 Sc at 2.13 to 2.18 Å, where Se had 1 P at 2.21 Å and 2 Sc at 2.78 to 2.91 Å, and lies 1.1 Å off the site, and one Se atom has moved 1.3 Å off its site, and one S and one Se have formed a bond of 2.24 Å.", "With self-interaction taken out, the study in r²SCAN traps a hole 0.64 eV from the valence-band top, at a charge of 0. Methods can differ by half an eV or more on such a carrier, even on one structure."]}, "run_times": {"this_property": ["Our DFT code, r²SCAN single point (12 atoms, 36 k-points): 13 s on 4 vCPUs (AMD EPYC).", "Our DFT code, r²SCAN single point (12 atoms, 144 k-points): 13 s on 16 vCPUs (AMD EPYC).", "Our DFT code, r²SCAN single point with band energies (12 atoms, 36 k-points, bands at 101 k-points): 11 s on 16 vCPUs (AMD EPYC).", "Our DFT code, r²SCAN single point with band energies (12 atoms, 36 k-points, bands at 22 k-points): 18 s on 4 vCPUs (AMD EPYC).", "Our DFT code, HSE06 single point with band energies (12 atoms, 60 k-points, bands at 2 k-points): 2.8 min on 32 vCPUs (Intel Xeon).", "Our DFT code, r²SCAN single point with band energies (12 atoms, 72 k-points, bands at 4 k-points): 15 s on 4 vCPUs (AMD EPYC).", "Our DFT code, r²SCAN DFPT Γ-point phonons, permittivity and Born charges with their ground state (12 atoms, 60 k-points, further k-points of its own for the field's response): 69 s on 16 vCPUs (AMD EPYC).", "pydefect, finite-size charge corrections, 16 runs: 2 to 3 s each on 4 vCPUs (AMD EPYC), summing to 34 s.", "Its runs, timed or not, include those on the perfect crystal, and the semilocal search for the defect's structures."]}}